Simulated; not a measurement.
{"formula": "HgCdTe2", "space_group": "I-42d", "property": "band gap", "method": {"name": "HSE06, without phonons or spin–orbit coupling, but for the values that name the coupling", "program": "dft"}, "notes": ["The change that spin–orbit coupling makes to the gap is from HSE06 made self-consistent with it.", "In our tests on 16 gaps under 4 eV, HSE06 with the coupling was 0.2 eV narrower than measured on average, and it can be 1 eV narrower in an ionic crystal.", "The remaining notes are on the crystal's structure and ground state.", "The ground state's two gaps alone don't show whether spin–orbit coupling has inverted the bands."], "values": {"band_gap_eV": 0.75, "gap_type": "direct", "valence_top_at": "Γ", "conduction_bottom_at": "Γ", "least_direct_gap_eV": 0.75, "band_gap_with_spin_orbit_eV": 0.45, "least_direct_gap_with_spin_orbit_eV": 0.45}, "structure": {"cell": {"a": 6.517, "c": 13.057}, "sites": [["Hg", "4a", 0, 0, 0], ["Cd", "4b", 0, 0, 0.5], ["Te", "8d", 0.251, 0.25, 0.125]], "relaxed_in": "r²SCAN+rVV10", "starting_structure": "a calculated one from the Open Quantum Materials Database"}, "ground_state": {"method": "r²SCAN+rVV10", "program": "dft", "energy_above_hull_meV_per_atom": 5, "band_gap_eV": 0.34, "band_gap_with_spin_orbit_eV": 0.09, "magnetic_order": "none"}, "notes_on_the_results": {"on_the_method": {"known_error": "In our tests on 27 semiconductors to which it gave under 1 eV, HSE06 missed the measured gap by 0.2 eV on average."}}, "run_times": {"this_property": ["HSE06 single point, 2 runs (8 atoms): 15 s (32 k-points) and 19 s (75 k-points) on 16 vCPUs (AMD EPYC).", "HSE06+SOC single point with band energies, 2 runs (8 atoms, 75 k-points): 4.5 min (bands at 1 k-point) and 5.2 min (bands at 3 k-points) on 32 vCPUs (AMD EPYC).", "Together these used 5.3 vCPU-hours."]}}